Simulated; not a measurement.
{"formula": "YbMo2Al4", "space_group": "I4/mmm", "property": "plasma frequency and Fermi velocity", "method": {"name": "r²SCAN", "program": "The DFT code and BoltzTraP2 26.3.1", "known_error": "In our tests on 28 metals, its plasma frequencies missed the measured ones by 13% in the median and were mostly too high, most of all in the magnets Fe and FeSn, at 1.7 and 2.6 times the measured."}, "notes": ["BoltzTraP2 interpolated the bands from 2778 irreducible k-points. The sums over the Fermi surface are at 300 K, without spin–orbit coupling. The plasma frequency is Drude's, unscreened. All electrons are taken to have one mean free path λ, which isn't calculated. Correlations that make electrons heavier are left out.", "These are the figures of the magnetic order that is given, and can change much with that order.", "The remaining notes are on the crystal's structure and ground state.", "r²SCAN binds trivalent Yb too weakly, by about 0.6 eV for each Yb atom beyond its usual error, and divalent YbCl₂ by 0.4, in our tests against measurement. It also puts Yb's filled 4f levels too high, which narrows the gap of a compound of divalent Yb or closes it."], "caution": "The crystal's structure or ground state is in some doubt; see the notes after the results.", "values": {"plasma_frequency_eV": 2.96, "rms_fermi_velocity_1e5_m_per_s": 2.38, "resistivity_times_mean_free_path_1e-16_ohm_m2": 16.5, "lowest_plasma_frequency_eV": 2.82, "highest_plasma_frequency_eV": 3.03, "resistivity_times_mean_free_path_along_best_axis_1e-16_ohm_m2": 15.3, "resistivity_times_mean_free_path_along_worst_axis_1e-16_ohm_m2": 19.4}, "structure": {"cell": {"a": 6.71, "c": 5.309}, "sites": [["Yb", "2a", 0, 0, 0], ["Mo", "4d", 0, 0.5, 0.25], ["Al", "8h", 0.3051, 0.3051, 0]], "relaxed_in": "r²SCAN", "starting_structure": "a calculated one from the Materials Project"}, "ground_state": {"method": "r²SCAN", "program": "dft", "energy_above_hull_meV_per_atom": 25, "magnetic_order": "antiferromagnetic", "kind_of_order_is_decided_in_this_method": false}, "notes_on_the_results": {"notes": ["The plasma frequency is 3.03 eV in the ab plane and 2.82 along c, with a root mean square of 2.96. On their own k-mesh, these sums have 1.02 states per eV and atom at the Fermi level.", "The resistivity times λ is 15.3 × 10⁻¹⁶ Ω m² in the ab plane and 19.4 along c, with a harmonic mean of 16.5.", "The remaining notes are on the crystal's structure and ground state.", "The magnetic order is undecided, since the lowest states are too close to rank with confidence. DFT often gives a metal weak moments that the real one lacks, so this one's may not be real."]}, "run_times": {"this_property": ["r²SCAN single point with band energies, 15 runs (14 atoms, 360 k-points, spin-polarised): from 1.9 min (bands at 320 k-points) to 4.7 min (bands at 176 k-points) on 16 vCPUs (AMD EPYC), summing to 46 min.", "BoltzTraP2, band interpolation and Boltzmann transport, 5 runs (14 atoms, 22 bands): from 6 s (65 irreducible k-points) to 76 s (2,778 irreducible k-points) on 4 vCPUs, summing to 2.0 min.", "Together these used 12 vCPU-hours."]}}